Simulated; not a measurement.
{"formula": "Fe3Co2Ni3", "space_group": "Immm", "property": "orbital make-up of the electronic states", "method": {"name": "r²SCAN, with Löwdin's projections of the states", "program": "our DFT code", "known_error": "In our tests on 61 crystals, our DFT code and VASP agreed within 0.05 eV on a centre and 1 point on a share nine times in ten, but another choice of orbitals often changes a share by 10 to 60% of itself, and typically moves a centre by 0.1 eV, or by 0.3 for an early metal's d and 0.7 for a metal's p."}, "notes": ["Our DFT code projects the states on free atoms' orbitals, made orthogonal by Löwdin's method, and our own script averages over energy, so counts and shares are approximate.", "A shell's centre is the mean energy of the middle 80% of its filled states, over all its element's atoms, and its marks are the means around their 10% and 90% points. Its count includes its share of the bonds, so a formally empty shell has one too.", "Energies are from the Fermi level, and states are counted down to −12 eV. A shell may have gaps between its marks, so its centre is a mean and needn't be a level. Weight in a distant band can pull a mark far out, and the centre too.", "Densities of states are of both spins, and are converged to about 5%, except beside narrow peaks and in dips. Those at the Fermi level are averaged over about 0.1 eV, so beside a steep edge they take in its tail.", "The rest of the states lies in shells that aren't named, such as most elements' outer s, or in no orbital, as between the atoms. Most metals' empty p shells aren't projected on, so their neighbours' counts and shares take in part of that weight.", "The remaining notes are on the crystal's structure and ground state.", "r²SCAN puts the magnetic metals Cr, Fe and Co too low in energy beside many of their compounds, so one that has been made can seem unstable, most of all where that element is among its competing phases.", "r²SCAN can give a metal moments that are too large, or that the real one lacks, and can choose the wrong order."], "values": {"filled_shells": {"Fe 3d": {"electrons_per_atom": 6.7, "centre_eV": -3.07, "lower_mark_eV": -5.1, "upper_mark_eV": -1.0}, "Co 3d": {"electrons_per_atom": 7.8, "centre_eV": -2.82, "lower_mark_eV": -4.9, "upper_mark_eV": -0.9}, "Ni 3d": {"electrons_per_atom": 8.8, "centre_eV": -2.45, "lower_mark_eV": -4.4, "upper_mark_eV": -1.0}}, "states_at_the_fermi_level_per_eV_per_atom": 0.61, "mean_states_per_eV_per_atom_in_ranges_from_the_fermi_level": {"−1.5 to 0 eV": 1.18, "−0.3 to 0 eV": 0.59, "0 to 0.3 eV": 0.71, "0 to 1.5 eV": 0.82}, "shares_at_the_fermi_level_percent": {"Co 3d": 32, "Fe 3d": 29, "Ni 3d": 23, "the rest": 16}, "states_at_the_fermi_level_per_eV_per_atom_of_its_element": {"Fe 3d": 0.47, "Co 3d": 0.79, "Ni 3d": 0.38}}, "structure": {"cell": {"a": 3.489, "b": 3.56, "c": 14.267}, "sites": [["Fe", "2a", 0, 0, 0], ["Fe", "4j", 0.5, 0, 0.1262], ["Co", "4i", 0, 0, 0.248], ["Ni", "2c", 0.5, 0.5, 0], ["Ni", "4j", 0.5, 0, 0.3738]], "relaxed_in": "r²SCAN", "starting_structure": "a calculated one from the Alexandria database"}, "ground_state": {"method": "r²SCAN", "program": "our DFT code", "energy_above_hull_meV_per_atom": 116, "magnetic_order": "ferromagnetic"}, "notes_on_the_results": {"notes": ["Within 1.5 eV of the Fermi level the density of states, per eV and atom and averaged over about 0.1 eV, is highest (2.89) at the lower end of that range. Within 1.5 eV of the Fermi level it is lowest (0.56) at −0.10 eV."]}, "run_times": {"this_property": ["Our DFT code, r²SCAN single point with density of states (8 atoms, 11×11×11 k-mesh, 19×19×19 k-mesh for the density of states, spin-polarised): 1.7 min on 16 vCPUs (AMD EPYC)."]}}